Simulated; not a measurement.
{"title": "H₂O breaking the Si–N back bond of (*NH)(*O)Si(OH)₂, on amorphous Si₂N₂O with 1.7 NH₂, 3.4 OH and 3.4 NH per nm² (after 1 H₂O), at site 1", "sort": "cleavage of a back bond", "process": "chemical etching, by neutral molecules or atoms in a vacuum, with no ions, light or solvent", "equation": "(*NH)(*O)Si(OH)₂ + H₂O(g) → (*O)Si(OH)₃ + *NH₂", "notation": "A star marks an atom that is bound to the rest of the solid, a dot a dangling bond, and (g) one molecule or atom in the gas.", "surface": "amorphous Si₂N₂O with 1.7 NH₂, 3.4 OH and 3.4 NH per nm². The surface had already been through (*NH)₂(*O)Si(OH) + H₂O(g) → (*NH)(*O)Si(OH)₂ + *NH₂. Each earlier step gave the lowest such product that a search found, whatever its barrier. The values are those of this slab's site 1 alone, and a glass's other sites can differ widely, even with the same formula.", "molecules": ["H₂O, water"], "series": [{"series": "A molecule breaks one of a surface atom's bonds (the etchant: H₂O; the surface: amorphous Si₂N₂O with 1.7 NH₂, 3.4 OH and 3.4 NH per nm²; the site: 1; the bond: to *NH (a back bond); the atom's end groups: (OH)₂; the atom's bonds to the solid: 2; the earlier steps: 1 × H₂O)", "what_changes": "the proton's relay", "here": "none"}, {"series": "A molecule breaks one of a surface atom's bonds (the etchant: H₂O; the proton's relay: none; the surface: amorphous Si₂N₂O with 1.7 NH₂, 3.4 OH and 3.4 NH per nm²; the site: 1; the atom's end groups: (OH)₂; the atom's bonds to the solid: 2; the earlier steps: 1 × H₂O; the kind of bond: one to the solid)", "what_changes": "the bond", "here": "to *NH (a back bond)"}, {"series": "A molecule breaks one of a surface atom's bonds (the etchant: H₂O; the proton's relay: none; the atom's end groups: (OH)₂; the atom's bonds to the solid: 2; the earlier steps: 1 × H₂O; the kind of bond: one to the solid)", "what_changes": "the surface and its site, and where an atom has unlike bonds the one that breaks", "here": "amorphous Si₂N₂O with 1.7 NH₂, 3.4 OH and 3.4 NH per nm²; site 1; (*NH)(*O)Si(OH)₂; bond to *NH (a back bond)"}, {"series": "A molecule breaks one of a surface atom's bonds (the etchant: H₂O; the proton's relay: none; the surface: amorphous Si₂N₂O with 1.7 NH₂, 3.4 OH and 3.4 NH per nm²; the site: 1; the atom's end groups at first: (OH); the kind of bond: one to the solid; the earlier steps' gas: H₂O)", "what_changes": "the number of earlier steps on that atom, and where an atom has unlike bonds the one that breaks", "here": "1, (*NH)(*O)Si(OH)₂, bond to *NH (a back bond)"}], "method": {"slab": "The slab was cut from a glass that learned NEP potentials quenched from the melt, and that r²SCAN+rVV10 relaxed to zero stress. Its lower part is held, and the cut bonds there are capped with H. The learned PET-MAD-S 1.6 annealed both the glass and the slab's top, and r²SCAN+rVV10 then chose among several forms. For this record DFT relaxed all but the 43 held atoms of the slab's 118 (Si₃₅N₃₈H₂₆O₁₉), in a periodic cell of 10.92 by 10.79 Å at 90° (1.18 nm²) that is 27.5 Å high. The cell's sides and the held atoms' places were set beforehand, with our DFT code, another plane-wave PAW code.", "dft": "Plane-wave PAW DFT in VASP 6.6.1, with a cutoff of 500 eV, the Γ point alone, Gaussian smearing of 0.01 eV and a dipole correction. Each gas is one molecule in a box, at the same cutoff. The PAW datasets are VASP's H_GW, N_GW_new, O_GW_new and Si, whose projectors are applied in real space on slabs. Structures were converged on r²SCAN+rVV10's own forces, to 0.03 eV/Å unless a doubt says otherwise, by our optimiser, in which a learned potential only chooses the next point. Each energy is then a single point from a fresh start, with its total moment held at a whole number. Where a closed shell on a slab had orbitals that polarise easily, or a narrow gap, a start with opposed moments was tried too, and a triplet if that won, if the gap was narrow or, in r²SCAN+rVV10, if one atom had filled and empty levels close together. A molecule with a small gap was tried at other total moments. Other methods began from r²SCAN+rVV10's moments, and on a slab kept an open shell's total. The lowest state is given, and that search can miss a lower one. The values in HSE06-D3(BJ), rev-vdW-DF2 and RPBE are such single points on r²SCAN+rVV10's structures, and not those methods' own minima or saddles. RPBE has no dispersion term, so can put a state that dispersion binds, as it does a large adsorbed molecule, far too high. Short launches in RPBE start each run, seed its spins, and print the charges of r²SCAN+rVV10's orbitals, which they then hold still. Their energies and forces, of which VASP can warn, aren't used. HSE06's exact exchange is on VASP's coarser grid (PRECFOCK = Fast), which by an estimate puts about 1% of such cases off by 0.02 to 0.05 eV, or over 10% of a small value.", "search": "Paths were searched with the potential PET-MAD (PET-MAD-S 1.6, learned from r²SCAN without spin), with D3(BJ) added. From 1 choice of reacting atoms it relaxed 179 poses with the bonds half made, tried to climb from 27 of them to saddles, and drove the bonds from 16 other starts, and found 36 paths, repeats included. 5 of the lowest paths were then tried in DFT. The record gives one that runs downhill from the gas if there is one, and otherwise the lowest, preferring those without side reactions. Each saddle has a negative curvature in DFT, and was followed down on both sides. A lower path, or another reaction altogether, may exist. Any barrier between the gas and the path's start wasn't searched for in DFT. Beside those counts, a second search from 38 new starts, with another learned potential, offered DFT one further path. The lowest product was also sought by a second search, from new starts.", "zero_point_terms": "They are harmonic, from the vibrations of 12 atoms at and around the reacting bonds, with all the others held. DFT's are from central differences of 0.03 Å, which soften the turning of an X–H, so that a free H₂'s or HF's reads up to about 200i cm⁻¹. "}, "known_errors": ["Where 17 saddles from the same search were set against experiments, mostly for small molecules on silicon and metals, r²SCAN+rVV10's energy from the gas was off by 0.38 eV on average (70% of their mean size), and too low in 16. Against seven measured activation energies of eliminations from silanes, halodisilanes and germanes in the gas, r²SCAN+rVV10 with zero-point terms was off by 0.18 eV on average (8%), and missed our mark on the changes between like reactions (0.28 eV off, or about 100% of their mean size). On those molecules ωB97M-V (7%) and CCSD(T) (5%) met our marks. The highest step of one atom's removal didn't predict the measured activation energies of eight whole etches of Si and SiO₂, and missed our mark. Three of those, all by halogens or their atoms, had a stage for which no path to a stable product was found, and the other five were off by 0.8 eV on average (about 80%). These checks, and any counts of repeated searches, are from calculations in our DFT code, another code. The quickest 26 of 28 steps that were searched afresh in both codes had the same sort of outcome, though in one a search found only a part of the path. Their r²SCAN+rVV10 barriers and other energies differed by a mean 0.018 eV (under 2%), and by at most 0.05 eV but for two reaction energies (0.13 and 0.28 eV), whose searches probably found different products. The other 2 weren't compared.", "In a random 44 steps with a whole barrier, a harder search from another seed moved that by a mean 0.04 eV (3%), and lowered no highest saddle by over 0.05 eV, but in two it found only a barrier 0.3 or 0.5 eV (5 or 48%) higher. Of eight with a partial or stray path, it lowered one by 1.05 eV (75% of those barriers' mean). Of 11 with no barrier, it gave a saddle in one. ", "Energies are electronic ones, extrapolated to no smearing, with no zero-point, thermal or entropy terms and no spin–orbit coupling. They hold for this slab and coverage, and the slab's size wasn't varied for this case.", "A surface that earlier steps prepared may not be in its lowest form. "], "doubts": ["This is one patch of 1.2 nm² of one glass, whose sites differ from each other and from other patches'. Its top has tetrahedra that share an edge, which may be unusually reactive."], "reacting_bonds": {"mechanism_searched": "The reacting Si atom gains OH, and the N atom from which it parts gains H.", "site_and_mechanism": "directly", "bonds_to_form": ["Si82–O119", "N85–H120"], "bonds_to_break": ["O119–H120", "Si82–N85"]}, "outcome": "Two saddles were found on the path.", "values": [{"quantity": "barrier", "definition": "The energy of saddle 1 less that of the adsorbed complex. It's the path's largest rise from a minimum to a later saddle. The path itself starts 0.23 eV above the latter, and no barrier between those two was calculated.", "eV": {"r²SCAN+rVV10": 2.1, "HSE06-D3(BJ)": 2.18, "rev-vdW-DF2": 2.02, "RPBE": 2.19}, "agreement": "The slab's 3 methods with dispersion span 0.16 eV, or 8% of r²SCAN+rVV10's value.", "zero_point_term_to_add_eV": {"r²SCAN+rVV10": -0.08}}, {"quantity": "saddle's energy from the gas", "definition": "The energy of saddle 1 less that of the reactants apart. It's negative where the saddle lies below the gas's level.", "eV": {"r²SCAN+rVV10": 1.34, "HSE06-D3(BJ)": 1.46, "rev-vdW-DF2": 1.29, "RPBE": 1.76}, "agreement": "The slab's 3 methods with dispersion agree on the sign, and span 0.17 eV, or 13% of r²SCAN+rVV10's value. RPBE, without dispersion, has the same sign as r²SCAN+rVV10.", "zero_point_term_to_add_eV": {"r²SCAN+rVV10": 0.01}}, {"quantity": "reverse barrier", "definition": "The energy of saddle 1 less that of the path's end. It's the largest such rise on the way back from the path's end.", "eV": {"r²SCAN+rVV10": 0.53, "HSE06-D3(BJ)": 0.48, "rev-vdW-DF2": 0.43, "RPBE": 0.35}, "agreement": "The slab's 3 methods with dispersion span 0.10 eV, or 19% of r²SCAN+rVV10's value.", "zero_point_term_to_add_eV": {"r²SCAN+rVV10": -0.14}}, {"quantity": "adsorption energy", "definition": "The energy of the adsorbed complex less that of the reactants apart. It's negative where the gas binds, before it reacts. Only places near the reacting sites were searched.", "eV": {"r²SCAN+rVV10": -0.75, "HSE06-D3(BJ)": -0.73, "rev-vdW-DF2": -0.73, "RPBE": -0.43}, "agreement": "The slab's 3 methods with dispersion agree on the sign, and span 0.02 eV, or 3% of r²SCAN+rVV10's value. RPBE, without dispersion, has the same sign as r²SCAN+rVV10.", "zero_point_term_to_add_eV": {"r²SCAN+rVV10": 0.09}}, {"quantity": "reaction energy", "definition": "The energy of the path's end less that of the reactants apart. It's negative where the step releases energy. The product is the minimum in which this path ends, and may not be the lowest.", "eV": {"r²SCAN+rVV10": 0.81, "HSE06-D3(BJ)": 0.98, "rev-vdW-DF2": 0.86, "RPBE": 1.41}, "agreement": "The slab's 3 methods with dispersion agree on the sign, and span 0.17 eV, or 21% of r²SCAN+rVV10's value. RPBE, without dispersion, has the same sign as r²SCAN+rVV10.", "zero_point_term_to_add_eV": {"r²SCAN+rVV10": 0.15}}, {"quantity": "reaction energy to the lowest product found", "definition": "The same equation's energy, to the lowest product of a separate search over sites and conformers, which a learned potential proposed and DFT relaxed. No path to that product was calculated. This case's series take this value. Its route or site: directly. In it Si82 is bonded to O119, O116, O111 and O69; N85 is bonded to H99, H120 and Si73; O119 is bonded to H121 and Si82; H120 is bonded to N85.", "eV": {"r²SCAN+rVV10": 0.68, "HSE06-D3(BJ)": 0.82, "rev-vdW-DF2": 0.74, "RPBE": 1.24}, "agreement": "The slab's 3 methods with dispersion agree on the sign, and span 0.14 eV, or 21% of r²SCAN+rVV10's value. RPBE, without dispersion, has the same sign as r²SCAN+rVV10."}], "rate_constants": {"about": "log₁₀ of rates in s⁻¹ over one saddle at one site, by harmonic transition-state theory. Each takes its method's energies, and r²SCAN+rVV10's quantum vibrations of the atoms that the zero-point terms cover, with those under 50 cm⁻¹ raised to that. The spread is that of the methods with dispersion. It isn't the whole error, since tunnelling, other paths, anharmonic motion and the other atoms' entropy are left out. None is given where a barrier is too low for the theory, or from a molecule that the method binds by under 3kT. They haven't been checked against measurements, and aren't rates of growth or etching.", "tables": [{"of": "From the gas over saddle 1. It's for a free site and an ideal gas at 1 Torr, and holds while adsorbed molecules mostly desorb again. None is given where they would mostly fill the site.", "rates": [{"celsius": 250, "log10_per_second": {"r²SCAN+rVV10": -10.9, "HSE06-D3(BJ)": -12.0, "rev-vdW-DF2": -10.4, "RPBE": -14.9}, "spread_in_decades": 1.6}, {"celsius": 600, "log10_per_second": {"r²SCAN+rVV10": -5.7, "HSE06-D3(BJ)": -6.3, "rev-vdW-DF2": -5.4, "RPBE": -8.1}, "spread_in_decades": 0.9}]}, {"of": "From the adsorbed complex over saddle 1. The molecule can desorb instead, so this doesn't rank gases by how readily they react.", "rates": [{"celsius": 25, "log10_per_second": {"r²SCAN+rVV10": -21.8, "HSE06-D3(BJ)": -23.3, "rev-vdW-DF2": -20.5, "RPBE": -23.4}, "spread_in_decades": 2.8}, {"celsius": 250, "log10_per_second": {"r²SCAN+rVV10": -7.2, "HSE06-D3(BJ)": -8.1, "rev-vdW-DF2": -6.5, "RPBE": -8.1}, "spread_in_decades": 1.6}, {"celsius": 600, "log10_per_second": {"r²SCAN+rVV10": 0.5, "HSE06-D3(BJ)": 0.0, "rev-vdW-DF2": 1.0, "RPBE": 0.0}, "spread_in_decades": 1.0}]}, {"of": "Backwards from the path's end over saddle 1.", "rates": [{"celsius": 25, "log10_per_second": {"r²SCAN+rVV10": 6.1, "HSE06-D3(BJ)": 6.9, "rev-vdW-DF2": 7.8, "RPBE": 9.1}, "spread_in_decades": 1.7}, {"celsius": 250, "log10_per_second": {"r²SCAN+rVV10": 9.0, "HSE06-D3(BJ)": 9.5, "rev-vdW-DF2": 10.0, "RPBE": 10.7}, "spread_in_decades": 1.0}, {"celsius": 600, "log10_per_second": {"r²SCAN+rVV10": 10.6, "HSE06-D3(BJ)": 10.9, "rev-vdW-DF2": 11.2, "RPBE": 11.6}, "spread_in_decades": 0.6}]}]}, "states": {"about": "All of these are r²SCAN+rVV10's, unless a key names another method. An atom's number is its place in the cell, and a bonded neighbour is any atom within about 1.3 times the sum of the covalent radii, which at a saddle can be a mere contact. Energies count from the surface before the step, with any arriving gas far away. An imaginary wavenumber is from DFT's curvature along a direction that the optimiser's model gave, so its size is roughly a lower limit. Stiff vibrations are the harmonic ones above 1300 cm⁻¹, of the atoms around the reacting bonds alone. A slab's gap and edges are those of the whole thin slab at its k-points, surface states and underside included, so they aren't the material's own. Where a molecule has no bound empty level, its LUMO is a state of its box. The dipole is the whole cell's, and is positive where its positive end is on top. Bader's charges are from VASP's smooth valence density, in basins that critic2 found, and in tests lay up to 0.23 e from those of our DFT code (about 6% of Si's, and 10% of H's). ", "in_order": [{"state": "the surface before the step", "is": "a minimum", "lengths_Å": {"Si82–N85": 1.71}, "stiff_vibrations_per_cm": [3112, 3509, 3591], "bonded_neighbours_Å": {"Si82": "O116 1.62, O111 1.63, O69 1.66, N85 1.71", "N85": "H99 1.02, Si82 1.71, Si73 1.71"}, "bader_charges_e": {"Si82": 3.2, "N85": -1.98}, "gap_eV": {"r²SCAN+rVV10": 4.39, "HSE06-D3(BJ)": 5.05}, "band_edges_from_the_vacuum_eV": {"r²SCAN+rVV10": {"highest_filled": -5.32, "lowest_empty": -0.93}, "HSE06-D3(BJ)": {"highest_filled": -5.99, "lowest_empty": -0.94}}, "dipole_e_Å": 0.07, "angles_deg": {"Si82–N85–Si73": 135}}, {"state": "the arriving gas", "is": "a molecule of H₂O", "lengths_Å": {"O119–H120": 0.96}, "stiff_vibrations_per_cm": [1629, 3778, 3882], "bonded_neighbours_Å": {"O119": "H120 0.96, H121 0.96", "H120": "O119 0.96"}, "bader_charges_e": {"O119": -1.25, "H120": 0.62}, "homo_lumo_gap_eV": {"r²SCAN+rVV10": 7.19, "HSE06-D3(BJ)": 7.95}}, {"state": "the adsorbed complex", "is": "a minimum off the path, the lowest that was found with the gas whole, which may lie at another site", "energy_eV": -0.75, "lengths_Å": {"O119–H120": 0.96, "O119–H110": 1.75, "H121–O116": 1.75}, "stiff_vibrations_per_cm": [1332, 1644, 2631, 3373, 3509, 3556, 3828], "bonded_neighbours_Å": {"H110": "O109 0.99", "O116": "H118 1.03, Si82 1.63", "O119": "H120 0.96, H121 0.99", "H120": "O119 0.96", "H121": "O119 0.99"}, "bader_charges_e": {"H110": 0.68, "O116": -1.52, "O119": -1.29, "H120": 0.62, "H121": 0.67, "sum over the atoms from the gas": 0.0}, "gap_eV": {"r²SCAN+rVV10": 4.41, "HSE06-D3(BJ)": 5.05}, "dipole_e_Å": 0.09}, {"state": "the path's start", "is": "a minimum", "energy_eV": -0.52, "lengths_Å": {"Si82–O119": 3.45, "N85–H120": 4.88, "O119–H120": 0.96, "Si82–N85": 1.7}}, {"state": "saddle 1", "is": "a saddle", "energy_eV": 1.34, "lengths_Å": {"Si82–O119": 2.04, "N85–H120": 1.21, "O119–H120": 1.32, "Si82–N85": 1.83}, "angles_deg": {"H120–O119–Si82": 70, "N85–Si82–O119": 73, "O119–H120–N85": 131, "Si82–N85–H120": 81}, "imaginary_wavenumber_per_cm": 1045, "stiff_vibrations_per_cm": [1553, 1872, 2913, 3219, 3776, 3806], "bonded_neighbours_Å": {"Si82": "O116 1.63, O111 1.65, O69 1.73, O119 2.04, N85 1.83", "N85": "H99 1.03, H120 1.21, Si73 1.75, Si82 1.83", "O119": "H121 0.96, Si82 2.04", "H120": "N85 1.21"}, "bader_charges_e": {"Si82": 3.19, "N85": -1.87, "O119": -1.35, "H120": 0.56, "sum over the atoms from the gas": -0.17}, "gap_eV": {"r²SCAN+rVV10": 4.46, "HSE06-D3(BJ)": 5.19}, "dipole_e_Å": -0.07}, {"state": "intermediate 1", "is": "a minimum", "energy_eV": 0.86, "lengths_Å": {"Si82–O119": 1.76, "N85–H120": 1.02, "O119–H120": 2.19, "Si82–N85": 1.91}}, {"state": "saddle 2", "is": "a saddle", "energy_eV": 1.14, "lengths_Å": {"Si82–O119": 1.72, "N85–H120": 1.02, "O119–H120": 2.57, "Si82–N85": 2.09}, "angles_deg": {"H120–O119–Si82": 66, "N85–Si82–O119": 81, "O119–H120–N85": 73, "Si82–N85–H120": 97}, "stiff_vibrations_per_cm": [1574, 3197, 3333, 3441, 3776, 3837], "bonded_neighbours_Å": {"Si82": "O116 1.63, O111 1.69, O119 1.72, O69 1.74, N85 2.09", "N85": "H120 1.02, H99 1.03, Si73 1.77, Si82 2.09", "O119": "H121 0.96, Si82 1.72", "H120": "N85 1.02"}, "bader_charges_e": {"Si82": 3.2, "N85": -1.67, "O119": -1.42, "H120": 0.45, "sum over the atoms from the gas": -0.37}, "gap_eV": {"r²SCAN+rVV10": 4.36, "HSE06-D3(BJ)": 5.04}, "dipole_e_Å": 0.02}, {"state": "the path's end", "is": "a minimum", "energy_eV": 0.81, "lengths_Å": {"Si82–O119": 1.64, "N85–H120": 1.01, "O119–H120": 3.03, "Si82–N85": 2.64}, "stiff_vibrations_per_cm": [1562, 3350, 3471, 3538, 3558, 3674], "bonded_neighbours_Å": {"Si82": "O116 1.62, O119 1.64, O111 1.67, O69 1.68", "N85": "H120 1.01, H99 1.02, Si73 1.72", "O119": "H121 0.96, Si82 1.64", "H120": "N85 1.01"}, "bader_charges_e": {"Si82": 3.21, "N85": -1.61, "O119": -1.49, "H120": 0.44, "sum over the atoms from the gas": -0.39}, "gap_eV": {"r²SCAN+rVV10": 4.4, "HSE06-D3(BJ)": 5.17}, "dipole_e_Å": -0.13, "other_bonds_since_the_reactants": "Si84–O111 formed"}]}, "structures": {"about": "Positions in Å of the reacting groups and the atoms that hold them, with the vacuum along +z. The minima and saddles are r²SCAN+rVV10's. The slab is periodic in its plane, so two bonded atoms may be printed a cell apart.", "the path's start": "O69 3.43 4.89 14.16; Si73 1.42 7.56 14.77; Si82 3.21 5.16 15.76; N85 2.42 6.66 15.82; H99 2.21 6.95 16.78; O111 4.62 5.23 16.58; O116 2.31 4.00 16.46; O119 3.83 3.05 18.42; H120 3.48 3.36 19.26; H121 3.12 3.22 17.76", "saddle 1": "O69 3.46 4.87 14.29; Si73 1.39 7.57 14.75; Si82 3.26 5.08 15.99; N85 2.45 6.72 15.85; H99 3.24 7.38 15.96; O111 4.86 5.11 16.36; O116 2.32 3.80 16.37; O119 2.95 5.76 17.89; H120 2.28 6.51 17.04; H121 2.40 5.11 18.33", "saddle 2": "O69 3.60 4.87 14.45; Si73 1.38 7.59 14.70; Si82 3.62 5.04 16.18; N85 2.39 6.70 15.86; H99 3.04 7.42 16.19; O111 5.15 4.34 16.32; O116 2.44 4.07 16.74; O119 4.13 6.03 17.49; H120 1.75 6.54 16.64; H121 3.45 6.46 18.02", "the path's end": "O69 3.92 4.81 14.55; Si73 1.30 7.66 14.76; Si82 4.01 4.85 16.22; N85 2.26 6.79 15.88; H99 2.67 7.46 16.52; O111 5.26 3.87 16.75; O116 2.67 4.17 16.84; O119 4.66 6.18 16.91; H120 1.67 6.21 16.48; H121 4.55 7.06 16.52"}, "run_times": ["search for the lowest product with the learned potential PET-MAD and D3(BJ), 2 runs (118 to 121 atoms): 735 to 907 s each on 16 vCPUs (AMD EPYC).", "r²SCAN+rVV10 relaxation in VASP, with the learned potential PET-MAD choosing the steps, 13 runs (115 to 121 atoms): 212 to 638 s each on 32 vCPUs (AMD EPYC, Intel Xeon).", "r²SCAN+rVV10 single point in VASP, after a rough start in RPBE, 18 runs (115 to 121 atoms): 178 to 367 s each on 32 vCPUs (AMD EPYC, Intel Xeon).", "r²SCAN+rVV10 relaxation of a molecule in VASP, with the learned potential PET-MAD choosing the steps (3 atoms): 79 s on 8 vCPUs (AMD EPYC).", "r²SCAN+rVV10 single point of a molecule in VASP, after a rough start in RPBE (3 atoms): 91 s on 8 vCPUs (AMD EPYC).", "relaxations with the learned potential PET-MAD and D3(BJ) (118 atoms): 545 s on 8 vCPUs (AMD EPYC).", "search for the step's paths with the learned potential PET-MAD and D3(BJ) (121 atoms): 5,811 s on 16 vCPUs (AMD EPYC).", "starts for a second search with the learned potential PET-MAD and D3(BJ) (121 atoms): 499 s on 8 vCPUs (AMD EPYC).", "searches for saddles and their ends with a learned potential, and not DFT (121 atoms): 169 s on one shared H100.", "single points on a second search's paths with the learned potential PET-MAD and D3(BJ) (121 atoms): 116 s on 4 vCPUs (AMD EPYC).", "r²SCAN+rVV10 search for saddles and their ends in VASP, with the learned potential PET-MAD choosing the steps (121 atoms): 7,298 s on 32 vCPUs (Intel Xeon).", "first guesses at the step's saddles with the learned potential PET-MAD and D3(BJ) (121 atoms): 533 s on 16 vCPUs (AMD EPYC).", "relaxations with a learned potential, and not DFT (121 atoms): 70 s on one shared H100.", "checks of the proposed structures with the learned potential PET-MAD and D3(BJ) (121 atoms): 28 s on 8 vCPUs (Intel Xeon).", "rev-vdW-DF2 single point in VASP, after a rough start in RPBE, 6 runs (118 to 121 atoms): 111 to 200 s each on 16 vCPUs (AMD EPYC).", "RPBE single point in VASP, after a rough start in RPBE, 6 runs (118 to 121 atoms): 114 to 180 s each on 16 vCPUs (AMD EPYC, Intel Xeon).", "HSE06-D3(BJ) single point in VASP, after a rough start in RPBE, 6 runs (118 to 121 atoms): 265 to 428 s each on 32 vCPUs (AMD EPYC, Intel Xeon).", "rev-vdW-DF2 single point of a molecule in VASP, after a rough start in RPBE (3 atoms): 38 s on 8 vCPUs (Intel Xeon).", "RPBE single point of a molecule in VASP, after a rough start in RPBE (3 atoms): 19 s on 8 vCPUs (Intel Xeon).", "HSE06-D3(BJ) single point of a molecule in VASP, after a rough start in RPBE (3 atoms): 25 s on 8 vCPUs (Intel Xeon).", "r²SCAN+rVV10 force constants by finite differences in VASP, 5 runs (118 to 121 atoms): 3,034 to 5,143 s each on 32 vCPUs (AMD EPYC, Intel Xeon).", "r²SCAN+rVV10 force constants by finite differences in VASP (3 atoms): 425 s on 8 vCPUs (Intel Xeon)."]}